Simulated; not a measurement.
{"formula": "Ag3TcCl8", "space_group": "C222", "property": "electric field gradients and quadrupole couplings", "method": {"name": "r²SCAN+rVV10", "program": "dft", "known_error": "In our tests on 74 crystals, none a known magnet or with a U, 83 quadrupole couplings lay typically 10% from the measured ones, but small ones can be far off, and in four salts with nearly degenerate d orbitals Fe's Mössbauer splittings were mostly 1.6 to 3 times too large."}, "notes": ["The gradients are for atoms at rest. Vzz is the tensor's principal value of largest size. A coupling is the size of eQVzz/h, for the isotope's tabulated quadrupole moment Q (Stone, IAEA, INDC(NDS)-0833, 2021). A site's number counts its element's sites in the structure's order.", "The gradients are those of the magnetic state, whose order, uneven filling of the orbitals or slight distortion can give a site a gradient or an asymmetry that the structure's symmetry forbids. Where it makes a site's atoms differ, the largest is given. An NQR line leaves out the hyperfine field of that order, which would split it.", "The remaining notes are on the crystal's structure and ground state.", "Without a U, r²SCAN+rVV10 can turn an insulating oxide or halide with moments into a metal.", "r²SCAN+rVV10 can give a metal moments that are too large, or that the real one lacks, and can choose the wrong order."], "caution": "Some of these results are doubtful; see the notes after them.", "values": {"sites": {"Ag1": {"Vzz_1e21_V_per_m2": 2.78, "asymmetry": 0.38}, "Ag2": {"Vzz_1e21_V_per_m2": -3.87, "asymmetry": 0.54}, "Tc": {"Vzz_1e21_V_per_m2": 2.92, "asymmetry": 0.24, "isotope": "99Tc", "quadrupole_coupling_size_MHz": 9.11, "highest_NQR_line_MHz": 1.51}, "Cl1": {"Vzz_1e21_V_per_m2": -16.1, "asymmetry": 0.71, "Vzz_axis": "at 90° to its shortest bond (to Ag)", "isotope": "35Cl", "quadrupole_coupling_size_MHz": 31.8, "highest_NQR_line_MHz": 17.2}, "Cl2": {"Vzz_1e21_V_per_m2": -15.2, "asymmetry": 0.5, "Vzz_axis": "at 90° to its shortest bond (to Tc)", "isotope": "35Cl", "quadrupole_coupling_size_MHz": 30.0, "highest_NQR_line_MHz": 15.6}, "Cl3": {"Vzz_1e21_V_per_m2": 12.3, "asymmetry": 0.09, "Vzz_axis": "towards a neighbouring Tc", "isotope": "35Cl", "quadrupole_coupling_size_MHz": 24.2, "highest_NQR_line_MHz": 12.1}}}, "structure": {"cell": {"a": 6.973, "b": 10.848, "c": 7.713}, "sites": [["Ag", "2a", 0, 0, 0], ["Ag", "4k", 0.25, 0.25, 0.762], ["Tc", "2d", 0, 0, 0.5], ["Cl", "4g", 0, 0.2312, 0], ["Cl", "4h", 0, 0.2197, 0.5], ["Cl", "8l", 0.242, -0.0034, 0.7126]], "relaxed_in": "r²SCAN+rVV10", "starting_structure": "a calculated one from the Alexandria database"}, "ground_state": {"method": "r²SCAN+rVV10", "program": "dft", "energy_above_hull_meV_per_atom": 22, "magnetic_order": "ferromagnetic", "kind_of_order_is_decided_in_this_method": false}, "notes_on_the_results": {"notes": ["By Löwdin's projections, Cl1's p orbital along the axis of Vzz holds 1.98 electrons, and the two across it 1.77 each on average; Cl2's p orbital along the axis of Vzz holds 1.94 electrons, and the two across it 1.73 each on average; Cl3's p orbital along the axis of Vzz holds 1.65 electrons, and the two across it 1.88 each on average. These counts move charge from anions to cations, so they compare only between sites with like neighbours, and to about 0.03 electron. In our tests such counts followed large changes of a gradient, but not always those of about 10%.", "At Ag1, Ag2 and Tc, a coarser mesh of k-points may change the gradient by up to a quarter, or by 0.04 × 10²¹ V/m² where it is small.", "The remaining notes are on the crystal's structure and ground state.", "The magnetic order is undecided, since the lowest states are too close to rank with confidence."]}, "run_times": {"this_property": ["r²SCAN+rVV10 single point with electric field gradients, 2 runs (12 atoms, spin-polarised): 39 s (360 k-points) and 2.1 min (700 k-points) on 16 vCPUs.", "r²SCAN+rVV10 single point (12 atoms, 384 k-points, spin-polarised): 2.7 min on 16 vCPUs (Intel Xeon).", "Together these used 87 vCPU-minutes."]}}